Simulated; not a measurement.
{"formula": "OsC4O4Cl2", "space_group": "P4_2/mnm", "property": "effective masses", "method": {"name": "r²SCAN+rVV10 without spin–orbit coupling or phonons, as the bare bands' conductivity masses, averaged over each edge's carriers at 300 K", "program": "The DFT code and BoltzTraP2 26.3.1"}, "notes": ["A carrier's mass is the harmonic mean over directions.", "The distance to the next band is the least at one k-point, among the states within 0.1 eV of the edge.", "Spin–orbit coupling on its heavy atoms can change the masses markedly.", "Values are capped at 50 mₑ. A heavier mass is only rough, and the interpolation's noise can make it far too light.", "Coordinates of k are in the reciprocal axes of the conventional cell.", "The remaining notes are on the crystal's structure and ground state.", "A real form can lie above another if it is made at high pressure or temperature. DFT can also misrank two forms, as r²SCAN puts rutile above anatase, and hcp Co above bcc.", "Another structure of this formula may hold other molecules, as an isomer does, and then isn't a form of the same compound.", "In a crystal of molecules, the gap in r²SCAN+rVV10 was typically 35 to 45% narrower than by G₀W₀ in our tests."], "caution": "Some of these results are doubtful; see the notes after them.", "values": {"electron_mass_mₑ": 5.7, "electron_masses_by_direction_mₑ": {"in the ab plane": 3.9, "along c": "over 50"}, "electron_density_of_states_mass_mₑ": 12, "effective_density_of_conduction_states_at_300_K_per_cm3": 1e+21, "conduction_bottom_at": "near k = (0.32, 0.32, 0.5)", "distance_to_the_next_conduction_band_eV": 0.0, "hole_mass_mₑ": 4.1, "hole_masses_by_direction_mₑ": {"in the ab plane": 2.7, "along c": "over 50"}, "hole_density_of_states_mass_mₑ": 8.9, "effective_density_of_valence_states_at_300_K_per_cm3": 6.7e+20, "valence_top_at": "Z", "distance_to_the_next_valence_band_eV": 0.0}, "structure": {"cell": {"a": 5.745, "c": 11.408}, "sites": [["Os", "2a", 0, 0, 0], ["C", "8j", 0.3307, 0.3307, 0.3769], ["O", "8j", 0.2385, 0.2385, 0.3024], ["Cl", "4f", 0.2979, 0.2979, 0]], "relaxed_in": "r²SCAN+rVV10", "starting_structure": "a measured one from the Crystallography Open Database"}, "ground_state": {"method": "r²SCAN+rVV10", "program": "dft", "energy_above_hull_meV_per_atom": 148, "magnetic_order": "none"}, "notes_on_the_results": {"notes": ["Electrons, whose edge lies at a point near k = (0.32, 0.32, 0.5): 3.89 mₑ in the ab plane and 66 along c, with a harmonic mean of 5.67. Their density-of-states mass, with all bands and valleys, is 11.8 mₑ. At the edge's own wavevector, the next band lies 0.18 eV higher. Among the states within 0.1 eV of the edge, that vertical distance falls to zero.", "Holes, whose edge lies at Z: 2.74 mₑ in the ab plane and over 650 along c, with a harmonic mean of 4.10. Their density-of-states mass, with all bands and valleys, is 8.90 mₑ. Two bands meet at the edge, to within 5 meV.", "With spin–orbit coupling the valence top is at Γ, so the holes' masses may differ from these.", "The remaining notes are on the crystal's structure and ground state.", "Another structure of this formula, a measured one (COD 1528576) in space group C2/c, lies 50 meV per atom below the crystal."], "on_the_method": {"known_error": "We have no test on crystals of molecules or on bands as narrow as its electrons' and holes', whose masses depend strongly on the functional, and whose real carriers often hop as small polarons."}}, "run_times": {"this_property": ["r²SCAN+rVV10 single point with band energies, 6 runs (22 atoms, 32 k-points): from 10 s (bands at 24 k-points) to 35 s (bands at 320 k-points) on 16 vCPUs, summing to 2.1 min.", "r²SCAN+rVV10 single point with band energies (22 atoms, 32 k-points, bands at 2 k-points): 16 s on 4 vCPUs (Intel Xeon).", "BoltzTraP2, band interpolation and Boltzmann transport (22 atoms, 8 bands, 394 irreducible k-points): 13 s on 4 vCPUs (AMD EPYC).", "Together these used 36 vCPU-minutes."]}}